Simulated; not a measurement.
{"formula": "LaTa7O19", "space_group": "P-6c2", "property": "core-level shift in X-ray photoemission", "of": {"line": "Ta 4f", "reference": "tantalum, in space group 229"}, "method": {"name": "r²SCAN without spin–orbit coupling, with a core electron taken out of one atom in a supercell of 162 atoms, and the valence electrons relaxed (ΔSCF). Our own script subtracts the reference crystal's result", "program": "VASP 6.6.1, with our DFT code and pydefect 0.10.1 for a charged supercell's images", "known_error": "In our tests on 16 lines of oxides with a gap, 11 shifts were 0.4 to 1.5 eV above the measured ones, by 1.1 on average, and the others, which were Ti's and those of the narrow-gap Bi₂O₂Se, were up to 0.8 below them."}, "notes": ["The hole leaves the supercell charged. The screening part includes a correction of +0.26 eV for its periodic images, with the electrons' permittivity of 5.0 to 5.3 that our DFT code gives in r²SCAN.", "Counted from the valence band's top, as the known error's measurements of such crystals are too, a shift tells as much of that top as of the atom's charge. Counted from the Fermi level, as most spectra are, the line would lie higher by up to that top's real distance from the conduction band. The top is r²SCAN's, whose error differs between kinds of state, so a small shift between two crystals with unlike tops may be the functional's.", "The sites of Ta are numbered as the structure lists them, and a value without a site is the mean over its atoms.", "A positive shift is a higher binding energy than the reference's. The initial-state part is from the level's depth in the ground state, and the screening part is positive where the hole is screened less well than in the reference. Satellites, vibrations and surfaces are left out.", "The level's depth is from the crystal's own cell, and the screening part from two runs of the supercell with the same settings, with the hole and without. There the hole's atom is a species of its own, and the others may have softer PAW files.", "The reference was calculated at its measured structure.", "The remaining notes are on the crystal's structure and ground state.", "In a wide-gap oxide of Ti, V, Nb, Ta, Mo or W, the gap in r²SCAN is typically 0 to 15% below the measured edge of absorption, by our tests.", "With spin–orbit coupling a gap in r²SCAN is usually too narrow, so it needn't be nearer the real one than the gap without."], "caution": "The crystal's structure or ground state is in some doubt; see the notes after the results.", "values": {"binding_energy_from_the_valence_band_top_eV": 23.61, "binding_energy_shift_eV": 2.01, "initial_state_part_eV": 0.31, "screening_part_eV": 1.7, "binding_energy_from_the_valence_band_top_by_site_eV": {"Ta1": 23.53, "Ta2": 23.63}, "binding_energy_shift_by_site_eV": {"Ta1": 1.93, "Ta2": 2.03}, "initial_state_part_by_site_eV": {"Ta1": 0.22, "Ta2": 0.33}, "screening_part_by_site_eV": {"Ta1": 1.71, "Ta2": 1.7}, "counted_from": "the valence band's top", "reference_counted_from": "the Fermi level"}, "structure": {"cell": {"a": 6.243, "c": 20.029}, "sites": [["La", "2a", 0, 0, 0], ["Ta", "2c", "1/3", "2/3", 0], ["Ta", "12l", 0.0265, 0.3351, 0.1563], ["O", "4g", 0, 0, 0.1327], ["O", "4h", "1/3", "2/3", 0.1681], ["O", "6k", 0.0425, 0.2905, 0.25], ["O", "12l", 0.0977, 0.3888, 0.0575], ["O", "12l", 0.4206, 0.0877, 0.6538]], "relaxed_in": "r²SCAN", "starting_structure": "a calculated one from the Materials Project"}, "ground_state": {"method": "r²SCAN", "program": "our DFT code", "energy_above_hull_meV_per_atom": 0, "magnetic_order": "none"}, "notes_on_the_results": {"notes": ["The remaining notes are on the crystal's structure and ground state.", "The ground state's band edges weren't searched for again with spin–orbit coupling, so its gap with that may be too wide."]}, "run_times": {"this_property": ["Our DFT code, r²SCAN DFPT permittivity and Born charges with their ground state (54 atoms, 32 k-points, further k-points of its own for the field's response): 53 s on 16 vCPUs (AMD EPYC).", "pydefect, image-charge correction: 2 s on 4 vCPUs (AMD EPYC).", "Its runs, timed or not, include those on its reference."]}}